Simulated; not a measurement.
{"formula": "V3Mn4Fe", "space_group": "P4/mmm", "property": "optical response and colour of a metal", "method": {"name": "r²SCAN", "program": "dft", "known_error": "In our tests on 21 metals, its reflectance near 633 nm missed the measured one by 4 percentage points in the median, but by 19 to 28 in copper, TiN and AuAl₂, and in an earlier test by 38 in VN."}, "notes": ["The spectrum is that of independent particles, without local fields or spin–orbit coupling. The free electrons' damping isn't calculated, but taken as 0.1 eV. The transitions between bands are smeared by 0.1 eV, and their lifetimes, which would smooth peaks and dips, are left out.", "A reflectance is a flat surface's at normal incidence, and the colour is that of its mirror reflection in daylight. They and ε are means over polarisations. The film is free-standing and has that mean ε, and the sunlight is AM1.5G. The sphere is far smaller than the wavelength, and a value for a range is a mean over photon energy. The dip is the lowest clear local minimum from 390 to 750 nm, and its place is only rough.", "These are the figures of the magnetic order that is given, and can change much with that order. The plasma energy and colour can be far off if the moments are false.", "The lowest plasmon is taken as the first energy at which ε₁ rises through zero with an ε₂ under 2, or under 5 if that zero is sharp. The strongest peak of energy loss can lie far higher. Over 8 eV ε₁ often grazes zero, so the plasmon can be many eV wide, and another zero could have counted. Its energy hasn't been tested against measurement.", "The remaining notes are on the crystal's structure and ground state.", "r²SCAN puts the magnetic metals Cr, Fe and Co too low in energy beside many of their compounds, so one that has been made can seem unstable, most of all where that element is among its competing phases.", "r²SCAN can give a metal moments that are too large, or that the real one lacks, and can choose the wrong order.", "r²SCAN's large moments on V made several metals' volumes over 5% too large in our tests."], "values": {"unscreened_plasma_energy_of_free_electrons_eV": 3.47, "least_unscreened_plasma_energy_over_polarisations_eV": 2.77, "polarisation_of_plasmon_and_onset": "across c", "lowest_plasmon_eV": 9.47, "interband_onset_eV": null, "reflectance_percent": {"450 nm": 50, "550 nm": 47, "633 nm": 46, "650 nm": 47}, "permittivity_at_633_nm": {"ε1": 6.2, "ε2": 17}, "dip_in_reflectance": {"wavelength_nm": 600, "reflectance_percent": 46}, "interband_ε2": {"0.5 eV": 67, "0.75 eV": 46, "1 eV": 35, "1.25 eV": 22, "1.5 eV": 21, "2 eV": 17, "3 eV": 23, "5 eV": 9.0}, "colour_CIELAB": {"L*": 74, "a*": 0, "b*": -3, "C*": 3}, "sunlight_absorbed_by_an_opaque_piece_percent": 45, "daylight_through_a_10_nm_film_percent": 24, "width_of_hyperbolic_range_eV": 0.0, "absorption_of_a_small_sphere_in_water_um2_per_um3": {"400 to 700 nm": 9.9, "700 to 1350 nm": 5.8}, "mean_interband_ε2_from_800_to_2500_nm": 36}, "structure": {"cell": {"a": 2.984, "c": 11.738}, "sites": [["V", "1a", 0, 0, 0], ["V", "2g", 0, 0, 0.254], ["Mn", "2h", 0.5, 0.5, 0.1255], ["Mn", "2h", 0.5, 0.5, 0.3733], ["Fe", "1b", 0, 0, 0.5]], "relaxed_in": "r²SCAN", "starting_structure": "a calculated one from the Alexandria database"}, "ground_state": {"method": "r²SCAN", "program": "dft", "energy_above_hull_meV_per_atom": 60, "magnetic_order": "ferrimagnetic"}, "notes_on_the_results": {"notes": ["The free electrons' plasma energy is 3.47 eV (3.8 across c and 2.8 along c). The plasmon is given for light polarised across c, where the crystal conducts best. That polarisation's ε₁ first rises through zero at 1.21 eV, but with an ε₂ of 23 that is too damped to count as a plasmon. The lowest zero that is sharp, or has little loss, is the plasmon at 9.47 eV.", "Up to 8 eV, the mean ε₂ of the transitions between bands has local peaks of 25 at 3.2 eV and 4.7 at 7.6 eV. For light polarised across c, the ε₂ of the transitions between bands is already over 1 at 0.3 eV, the lowest energy that is looked at, so no onset is given. A clear window, in which it stays under 1 just above the plasmon, is looked for only where the plasmon lies under 5 eV.", "The absorption of a small sphere of it in water has no strong, clear peak between 0.5 and 5 eV, but rises to 51 μm² per μm³ by 5 eV. The sphere's plasmon needs ε₁ near −3.5 and a small ε₂.", "From 0.3 eV, the lowest energy that is looked at, to 0.64 eV, ε₁ is negative for one polarisation and positive for another, and that is the widest of several such stretches. But to count as hyperbolic it has to be larger in size than ε₂ in both, and no such range is 0.05 eV wide. Within that stretch it comes nearest at 0.40 eV, where ε is −72 + 90i across c and 27 + 97i along c."]}, "run_times": {"this_property": ["r²SCAN single point with independent-particle optics (8 atoms, 864 k-points, 432-point k-mesh for the optics, 137 bands, k·p interpolation between the k-points, spin-polarised): 2.8 min on 4 vCPUs (AMD EPYC)."]}}